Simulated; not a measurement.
{"step": "Si• + H₂ → Si–H + H", "site": "a dangling bond on Si, backed by three Si (a centre of the Pb family)", "place": "0.9 Å into the Si₀.₇₅Ge₀.₂₅ from interface 1, strained Si₀.₇₅Ge₀.₂₅(110) under SiO₂", "stack": "SiO₂ on strained Si₀.₇₅Ge₀.₂₅(110)", "series": ["a molecule that passivates one dangling bond and frees an H atom (at H121, a dangling bond on Si, backed by three Si (a centre of the Pb family)) in a stack of SiO₂ on strained Si₀.₇₅Ge₀.₂₅(110), by the molecule", "the step X• + H₂ → X–H + H (X is the site's own atom), at the dangling bonds in a stack of SiO₂ on strained Si₀.₇₅Ge₀.₂₅(110)", "X• + H₂ → X–H + H (X is the site's own atom), at the dangling bond that H121 leaves in a stack of SiO₂ on Si(110), and in stacks of the same bonding, by the channel's share of Ge"], "model": "The clean cell has 231 atoms and is 10.9 × 11.5 Å in the plane. It repeats 19 Å of Si₀.₇₅Ge₀.₂₅ and 12 Å of amorphous SiO₂, with no vacuum. In the plane the Si₀.₇₅Ge₀.₂₅ has r²SCAN's lattice constant of Si (a = 5.444 Å). The alloy has its share of Ge in each plane, at random, but its atoms that bond to the film's anions are all Si, and so are those that bear H. Its band edges are those of a 16-atom cell, which in r²SCAN lay within 0.06 eV (about 10% of the gap) of the mean of six random 64-atom ones. The film is one small, fully bonded network of about 2.3 g/cm³, which stands in for the glass. The channel's atoms with one, two and three bonds to O number 10, 1 and 0 at interface 1, and 10, 0 and 0 at interface 2. The cell has the bonds of a model of SiO₂ on Si(110). That is one of 48 networks that were annealed by switching bonds under a model of springs, with six H atoms on chosen sorts of site. The learned potential PET-MAD relaxed the lowest, and r²SCAN chose among eight for a low energy, a clean gap, a small field in the channel and a usual density. The cell was aged until 47 anneals and pushes with PET-MAD proposed nothing that r²SCAN put 0.01 eV lower. r²SCAN then relaxed its atoms and its period. A real interface has many local structures, and this is only one.", "method": "Plane-wave PAW DFT in our DFT code, with waves that fade out about a cutoff of 510 eV and end at 561, the one k-point (¼, ¼, ¼) and 0.01 eV of Gaussian smearing. A model of springs sketched routes for this step, with its possible partners and the sides from which they meet. A learned potential followed those, and proposed 4 routes. The meta-GGA r²SCAN took a single point at each one's top, and relaxed the ends of each, with all atoms free in a fixed lattice. It ran a climbing-image nudged elastic band of five inner images on 3 of them, and the one with about the lowest top is given, with a preference for the named bonds and for low ends. The screened hybrid HSE06 then relaxed that route's ends and band again. The values in the double range-separated hybrid HISS and the long-range corrected hybrid LC-ωPBE are single points on HSE06's structures. The values in r²SCAN+rVV10 and the GGA RPBE are single points on r²SCAN's structures. The periodic images of each stage's fitted dipole are removed by this study's own model of layered dielectrics. Every functional's start, top and end were solved with a search for lower electronic states. This is one step at one site of one model, and another mechanism can be lower. The energies have no vibrations, tunnelling or temperature.", "known_errors": "Against 10 measured activation energies of H₂'s reaction with dangling bonds and of the H's loss, with zero-point terms, HSE06 was 0.35 eV off on average (16% of their size). That missed our marks, but beat predicting no change between like cases. The others' mean misses were: HISS 0.36 eV (17%), r²SCAN 0.39 eV (18%). At the Si and Ge of a channel, its barriers counted from H₂ in the gas were on average 0.33 eV too low (21%), and its energies to free an H atom 0.48 eV too high (18%). Some of the measured barriers count from H₂ dissolved in the oxide, which could move that first error by 0.1 eV (6%) either way. Those are all in Si, SiGe, SiC or SiO₂, and no other material's, passivant's or step's energy was checked. In 162 cases drawn at random, a wider search from another seed found a top over 0.1 eV lower in r²SCAN for 11, by up to 1.05 eV (65% of its barrier). In 124 cases, VASP's r²SCAN barrier on the same structures differed by 0.01 eV on average (0.9%). A site alone was relaxed once from the clean stack's structure, with no search for lower forms. ", "notes": ["In HSE06 and r²SCAN the H that is given off ends bonded to Si109, and not as a free atom.", "In r²SCAN another route's start, with the reactants placed otherwise, lies 0.21 eV under this one's, so the barrier from there is that much higher.", "In r²SCAN another route's end, with the products placed otherwise, lies 0.31 eV under this one's, so the barrier from there is that much higher."], "conventions": "The reaction energy is the end's less the start's. Each is this route's own local minimum, with the reactants or the products side by side, and their lowest form can lie well under it. Atoms keep their numbers in the clean stack, but for added ones and the site's own H, which follow those, and z runs across the layers. Each near atom is given in one periodic image, so a bond may cross the cell's edge. An IAO charge is an atom's charge in our DFT code's intrinsic atomic orbitals.", "bonds_in_HSE06": {"broken": ["Si109–Si118", "H232–H233"], "formed": ["Si109–H233", "Si110–H232"]}, "barrier_eV": {"HSE06": 0.89, "HISS": 1.08, "LC-ωPBE": 1.18, "r²SCAN": 0.82, "r²SCAN+rVV10": 0.82, "RPBE": 0.72}, "reverse_barrier_eV": {"HSE06": 0.74, "HISS": 0.92, "LC-ωPBE": 1.09, "r²SCAN": 0.66, "r²SCAN+rVV10": 0.65, "RPBE": 0.54}, "reaction_energy_eV": {"HSE06": 0.15, "HISS": 0.16, "LC-ωPBE": 0.09, "r²SCAN": 0.16, "r²SCAN+rVV10": 0.17, "RPBE": 0.18}, "eV over the neutral dangling bond alone and H₂ in the gas": {"start": {"HSE06": 0.3, "HISS": 0.27, "LC-ωPBE": 0.32, "r²SCAN": 0.24, "r²SCAN+rVV10": 0.14, "RPBE": 0.52}, "top": {"HSE06": 1.19, "HISS": 1.35, "LC-ωPBE": 1.5, "r²SCAN": 1.06, "r²SCAN+rVV10": 0.96, "RPBE": 1.24}, "end": {"HSE06": 0.45, "HISS": 0.43, "LC-ωPBE": 0.41, "r²SCAN": 0.4, "r²SCAN+rVV10": 0.31, "RPBE": 0.7}}, "eV over the neutral passivated site alone and a free H atom": {"start": {"HSE06": -0.8, "HISS": -0.76, "LC-ωPBE": -0.64, "r²SCAN": -0.99, "r²SCAN+rVV10": -1.06, "RPBE": -0.79}, "top": {"HSE06": 0.09, "HISS": 0.32, "LC-ωPBE": 0.54, "r²SCAN": -0.17, "r²SCAN+rVV10": -0.24, "RPBE": -0.07}, "end": {"HSE06": -0.65, "HISS": -0.6, "LC-ωPBE": -0.55, "r²SCAN": -0.83, "r²SCAN+rVV10": -0.89, "RPBE": -0.61}}, "reaction_energy_between_the_separated_parts_eV": {"HSE06": 1.1, "HISS": 1.03, "LC-ωPBE": 0.96, "r²SCAN": 1.23, "r²SCAN+rVV10": 1.2, "RPBE": 1.31}, "agreement_of_the_functionals": {"spread_of_the_barrier": "0.46 eV, or 52% of HSE06's barrier", "all_give_the_reaction_energy_one_sign": true}, "paths": {"HSE06": {"distance_along_it_angstrom": [0.0, 0.52, 0.82, 1.71, 2.46, 3.09, 3.87], "uncorrected_energy_eV": [0.0, 0.03, 0.07, 0.24, 0.89, 0.35, 0.15], "lengths_angstrom": {"Si109–Si118": [2.34, 2.33, 2.33, 2.32, 2.41, 2.68, 2.98], "Si109–H233": [3.35, 3.07, 2.89, 2.4, 1.86, 1.51, 1.49], "Si110–H232": [2.51, 2.41, 2.36, 2.2, 1.64, 1.49, 1.49], "H232–H233": [0.75, 0.75, 0.75, 0.76, 1.18, 1.83, 2.04]}}, "r²SCAN": {"distance_along_it_angstrom": [0.0, 0.87, 1.63, 1.84, 2.45, 3.56, 3.8], "uncorrected_energy_eV": [0.0, 0.08, 0.24, 0.31, 0.82, 0.17, 0.16], "lengths_angstrom": {"Si109–Si118": [2.34, 2.33, 2.32, 2.32, 2.43, 2.89, 2.94], "Si109–H233": [3.33, 2.85, 2.42, 2.31, 1.81, 1.5, 1.49], "Si110–H232": [2.57, 2.34, 2.18, 2.13, 1.67, 1.49, 1.49], "H232–H233": [0.74, 0.75, 0.76, 0.77, 1.13, 2.03, 2.07]}}}, "hydrogen's_vibrations_in_r²SCAN": {"moving_atoms_with_all_others_held": ["H232", "H233"], "harmonic_modes_per_cm": {"start": [201, 277, 302, 367, 480, 4297], "top": ["1269i", 552, 638, 831, 1025, 1327], "end": [587, 609, 672, 873, 2113, 2147], "H₂ in the gas": [4437]}, "zero_point_energy_to_add_eV": {"barrier": {"H": -0.096, "D": -0.068}, "top_over_H₂_in_the_gas": {"H": 0.0, "D": 0.0}, "reverse_barrier": {"H": -0.163, "D": -0.115}, "reaction_energy": {"H": 0.067, "D": 0.047}}}, "rates": {"about": "Estimates as (kT/h) exp(−barrier/kT), with any zero-point term above, and with no entropy or tunnelling. They are for atoms that already lie as at that end, so the supply of a reactant isn't in them. A barrier under 0.15 eV has none, nor has a path with no top between its ends, or an end that is held or that lies over a dip. The isotope ratio is from the harmonic partition functions of the modes above. An error of 0.1 eV is a factor of 18 at 125 °C, and of 6 at 400 °C.", "forward at 125 °C": {"log10_per_second": {"HSE06": 2.9, "HISS": 0.5, "LC-ωPBE": -0.8, "r²SCAN": 3.8, "r²SCAN+rVV10": 3.8, "RPBE": 5.0}, "spread_in_decades": 5.8, "rate_over_that_with_D_for_every_moving_H": 4.2}, "forward at 400 °C": {"log10_per_second": {"HSE06": 7.2, "HISS": 5.8, "LC-ωPBE": 5.0, "r²SCAN": 7.7, "r²SCAN+rVV10": 7.7, "RPBE": 8.5}, "spread_in_decades": 3.5, "rate_over_that_with_D_for_every_moving_H": 2.8}, "reverse at 125 °C": {"log10_per_second": {"HSE06": 5.6, "HISS": 3.3, "LC-ωPBE": 1.2, "r²SCAN": 6.6, "r²SCAN+rVV10": 6.8, "RPBE": 8.1}, "spread_in_decades": 6.9, "rate_over_that_with_D_for_every_moving_H": 4.1}, "reverse at 400 °C": {"log10_per_second": {"HSE06": 8.8, "HISS": 7.5, "LC-ωPBE": 6.2, "r²SCAN": 9.4, "r²SCAN+rVV10": 9.5, "RPBE": 10.3}, "spread_in_decades": 4.1, "rate_over_that_with_D_for_every_moving_H": 2.3}}, "electrons_in_HSE06": {"gap of Si₀.₇₅Ge₀.₂₅, eV": 0.9, "start": {"iao_charges": {"H232": -0.02, "H233": 0.02, "Si110": -0.1}, "hirshfeld_spins": {"Si110": 0.51}, "localised orbitals over the valence edge of Si₀.₇₅Ge₀.₂₅": [{"eV": -0.23, "spin": "up", "filling": 1.0, "largest_shares": {"Si110": 0.24, "H232": 0.05, "Si98": 0.04, "Si102": 0.04}}, {"eV": 1.12, "spin": "down", "filling": 0.0, "largest_shares": {"Si110": 0.32, "H232": 0.07}}]}, "top": {"iao_charges": {"H232": -0.03, "H233": -0.04, "Si110": 0.0}, "hirshfeld_spins": {"H233": 0.19, "Si110": 0.16, "Si109": 0.1, "Si118": 0.07}, "localised orbitals over the valence edge of Si₀.₇₅Ge₀.₂₅": [{"eV": 0.55, "spin": "down", "filling": 0.0, "largest_shares": {"H233": 0.19, "Si110": 0.11, "H232": 0.07, "Si109": 0.06}}]}, "end": {"iao_charges": {"H232": -0.07, "H233": -0.13, "Si110": 0.03}, "hirshfeld_spins": {"Si118": 0.41, "Si109": 0.09, "Si107": 0.07}}}, "ends_in_HSE06": {"start": [{"atom": "H232", "bonds_angstrom": {"H233": 0.746}}, {"atom": "H233", "bonds_angstrom": {"H232": 0.746}}, {"atom": "Si110", "bonds_angstrom": {"Si120": 2.315, "Si111": 2.326, "Si99": 2.332}, "bond_angles_degrees": [111.5, 112.8, 114.3]}], "end": [{"atom": "H232", "bonds_angstrom": {"Si110": 1.487}}, {"atom": "H233", "bonds_angstrom": {"Si109": 1.493}}, {"atom": "Si110", "bonds_angstrom": {"H232": 1.487, "Si120": 2.329, "Si111": 2.344, "Si99": 2.372}, "bond_angles_degrees": [106.9, 107.9, 108.7, 109.6, 110.6, 113.1]}]}, "near_atoms_in_HSE06_angstrom": {"start": {"H233": [0.31, 0.59, 1.64], "H232": [0.98, 0.53, 1.32], "Si109": [-1.59, -1.31, -0.36], "O197": [-0.75, -1.6, 1.03], "Si100": [-0.18, -1.26, -2.27], "Si110": [2.67, 0.63, -0.53], "Si99": [1.24, 0.61, -2.37], "O186": [-0.52, 2.83, 0.87], "Si112": [-2.75, 0.77, -0.43], "Si119": [-1.35, 2.65, -0.55], "Si154": [0.22, -2.47, 1.98], "O227": [1.57, -2.8, 1.14], "O222": [0.41, -1.63, 3.34], "Si111": [3.92, -1.33, -0.41], "Si157": [0.38, 3.78, 1.83], "Si118": [-3.03, -3.14, -0.45], "O223": [1.56, 0.54, 4.04], "O182": [0.95, 2.93, 3.07], "Si120": [3.93, 2.57, -0.39], "Si156": [0.53, -0.58, 4.57], "Si136": [1.81, 2.13, 4.15], "O191": [-0.84, 0.13, 5.03], "O170": [4.89, -1.38, 0.92], "O179": [4.86, 2.54, 0.97]}, "top, those over 0.1 Å from the start": {"H233": [0.0, 0.0, 0.0], "H232": [1.09, 0.37, 0.3], "Si109": [-1.41, -1.19, -0.26], "O197": [-0.87, -1.81, 1.17], "Si110": [2.51, 0.6, -0.48], "O186": [-0.46, 2.73, 0.85], "Si154": [0.24, -2.57, 2.06], "Si118": [-2.96, -3.03, -0.46]}, "end, those over 0.1 Å from the start": {"H233": [-0.13, 0.12, 0.41], "H232": [1.79, 0.68, 0.82], "Si109": [-1.13, -0.86, -0.11], "O197": [-1.0, -2.05, 1.04], "Si110": [2.63, 0.65, -0.41], "O186": [-0.5, 2.7, 0.83], "Si154": [0.18, -2.61, 2.01], "O222": [0.3, -1.65, 3.3], "O223": [1.53, 0.49, 3.95]}}, "other_routes_in_r²SCAN": ["Its top lies 0.00 eV over the given one's.", "Its top lies 0.16 eV over the given one's."], "run_times": ["r²SCAN relaxation in our DFT code (231 atoms): 51 s on 16 vCPUs (AMD EPYC).", "r²SCAN single point with a search for lower states in our DFT code, 5 runs (230 to 232 atoms): 131 to 465 s each on 16 vCPUs (AMD EPYC, Intel Xeon).", "sketches of the reaction's routes from a model of springs: 5 s on 2 vCPUs (AMD EPYC).", "searches for saddles and their ends with a learned potential, and not DFT (232 atoms): 39 s on one shared H100.", "r²SCAN single point in our DFT code, 4 runs (232 atoms): 60 to 100 s each on 16 vCPUs (AMD EPYC, Intel Xeon).", "r²SCAN relaxation of a reaction's end in our DFT code, 9 runs (230 to 232 atoms): 128 to 1,006 s each on 16 vCPUs (AMD EPYC, Intel Xeon).", "r²SCAN elastic band in our DFT code, 3 runs (232 atoms): 1,074 to 1,707 s each on 32 vCPUs (AMD EPYC, Intel Xeon).", "HSE06 relaxation in our DFT code (231 atoms): 279 s on 16 vCPUs (AMD EPYC).", "HSE06 single point with a search for lower states in our DFT code, 5 runs (230 to 232 atoms): 31 to 50 s each on one H200.", "HSE06 relaxation of a reaction's end in our DFT code, 3 runs (230 to 232 atoms): 18 to 20 s each on one H200.", "HSE06 elastic band in our DFT code (232 atoms): 199 s on one H200.", "HISS single point with a search for lower states in our DFT code, 5 runs (230 to 232 atoms): 45 to 87 s each on one H200.", "RPBE single point with a search for lower states in our DFT code, 5 runs (230 to 232 atoms): 116 to 289 s each on 16 vCPUs (AMD EPYC, Intel Xeon).", "r²SCAN+rVV10 single point with a search for lower states in our DFT code, 5 runs (230 to 232 atoms): 125 to 337 s each on 16 vCPUs (AMD EPYC, Intel Xeon).", "LC-ωPBE single point with a search for lower states in our DFT code, 5 runs (230 to 232 atoms): 66 to 102 s each on one H200.", "r²SCAN displacements of hydrogen in our DFT code, 3 runs (232 atoms): 439 to 616 s each on 16 vCPUs (AMD EPYC)."]}